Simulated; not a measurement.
{"formula": "La3Ag4Sn2", "space_group": "C2/m", "property": "Bader charges", "method": {"name": "r²SCAN, with Bader's analysis of the density", "program": "our DFT code", "known_error": "In our tests on over 100 crystals, our DFT code's and VASP's mean charges of an element differed by 0.01 e in the median, and by about 0.3 e at most, in perchlorates, where our DFT code's match a calculation with all the electrons."}, "notes": ["A Bader charge is not an oxidation state: in a salt it's usually smaller, and in an alloy it also counts how the atoms share the space.", "Our own script averages the atoms' charges, and gives any maximum of the density on a bond between two like atoms of a non-metal or metalloid to those atoms.", "Electrons between the atoms, as in an electride, count as an atom's unless the density has a maximum there.", "The values leave out spin–orbit coupling."], "structure": {"cell": {"a": 11.525, "b": 4.763, "c": 9.339, "beta": 111.88}, "sites": [["La", "2a", 0, 0, 0], ["La", "4i", 0.3389, 0, 0.3291], ["Ag", "4i", 0.0675, 0, 0.4046], ["Ag", "4i", 0.2845, 0, 0.9533], ["Sn", "4i", 0.3854, 0, 0.7209]], "relaxed_in": "r²SCAN", "starting_structure": "a calculated one from the Alexandria database"}, "values": {"mean_charges_e": {"La": 1.54, "Ag": -0.69, "Sn": -0.92}, "mean_basin_volumes_Å3": {"La": 24.0, "Ag": 25.6, "Sn": 31.8}}, "ground_state": {"method": "r²SCAN", "program": "our DFT code", "energy_above_hull_meV_per_atom": 32, "magnetic_order": "none"}, "run_times": {"this_property": ["Our DFT code, r²SCAN single point with Bader charges (9 atoms, 480 k-points): 19 s on 16 vCPUs (AMD EPYC)."]}}